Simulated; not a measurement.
{"material": "P6₃/mmc Ti₂GaN(0001) on P-31c Ti₃O(0001)", "family": "joints between two conductors", "design": {"substrate": "Ti3O", "film": "Ti2GaN", "fit": 1}, "method": "One abrupt interface between two stoichiometric slabs in vacuum, at 0 K, with the film strained to the substrate. Indices are on the axes of each space group's standard setting. Each crystal was relaxed beforehand in r²SCAN+rVV10 in VASP. The learned potential PET-MAD ranked its faces and endings, and with D3 chose the arrangement, and but for magnetic metals and some other magnets set the film's thinning and inner displacements and each slab's far face, which DFT holds as they are. r²SCAN+rVV10 in our DFT code (PAW, 480 eV, dipole correction) relaxed up to 6 Å on each side of the interface, and the same atoms of each slab alone, for up to three pairs of endings. The values are those of the pair with the highest work of separation less the cost of its two cuts, which is the potential's less what the bare slabs gain in DFT.", "check_against_measurements": {"summary": "The works were compared with published values for 30 pairs. The 6 pairs of solid elements, whose values rest on estimated surface energies, were 0.27 J/m² off (root mean square), but the 24 of a metal on a carbide, nitride or boride, mostly measured as liquid drops and then raised by 28% (the median by which the solid metals' calculated surface energies exceed their liquids' measured surface tensions), were 1.3 J/m² too high on average, and their differences hardly beat predicting none (1.15 against 1.26 J/m²). The work functions of 41 faces, nearly all of elements, were 0.31 eV off, and 0.11 eV too low on average. Works between other compounds, and the distance, are unchecked. About a fifth of the library was added after this comparison: most of its magnets, ordered alloys and semimetals, every crystal of over 24 atoms, and those with Pr, Nd or a noble gas.", "properties": {"work of separation": {"bar": "missed, with an error in a change of 1.18 J/m², against a bar of 0.45 and 1.44 for predicting no change", "least_change_taken_as_resolved": "1.45 J/m²"}, "contact potential": {"bar": "missed, with an error in a change of 0.41 eV, against a bar of 0.30 and 0.82 for predicting no change", "least_change_taken_as_resolved": "0.45 eV"}}}, "warnings": ["Nothing tests how far the two crystals would react in time, or whether this interface could be grown. Other faces, endings or oxygen contents can give very different values."], "substrate": {"formula": "Ti3O", "space_group": "P-31c", "lattice_lengths_A": [5.127, 5.127, 9.462], "face": "(0001)", "cells_in_the_ending": 1, "outer_planes_before_relaxing": "Ti₃, Ti₃ at 2.2 Å", "on_the_relaxed_bare_face": "each element's outermost atom lies at a depth of 0.0 Å for Ti and 3.4 Å for O", "bare_work_function_eV": 4.68}, "film": {"formula": "Ti2GaN", "space_group": "P6_3/mmc", "lattice_lengths_A": [2.993, 2.993, 13.243], "face": "(0001)", "cells_in_the_ending": 1, "outer_planes_before_relaxing": "Ti, N at 1.2 Å, Ti at 2.3 Å", "on_the_relaxed_bare_face": "each element's outermost atom lies at a depth of 0.0 Å for Ti, 1.1 Å for N and 4.5 Å for Ga", "note": "The lattice lengths are the unstrained crystal's, and the bare levels the strained film's.", "bare_work_function_eV": 4.84}, "fit": "3 cells of Ti₂GaN(0001) on 1 of Ti₃O(0001), with [01-10] along [11-20], in 22.8 Å² and 48 atoms; the film is strained by −1.1% and −1.1% in the plane and +0.7% along its normal", "values": {"work_of_separation_J_per_m2": 4.77, "shortest_distance_across_A": 2.95, "contact_potential_eV": 0.16}, "standard_errors": {"work_of_separation_J_per_m2": 0.08, "contact_potential_eV": 0.29, "shortest_distance_across_A": 0.42}, "definitions": {"work_of_separation_J_per_m2": "The energy to part the interface into two relaxed slabs, with the film still strained.", "shortest_distance_across_A": "The shortest distance between an atom of the substrate and one of the film.", "contact_potential_eV": "The film's work function less the substrate's, on the bare faces that join.", "standard_errors": "Rough allowances for tied endings, a field in a slab, charge in r²SCAN's bands or a semimetal's gap on the k-mesh. They aren't statistical, and leave out the method's own error."}, "search": ["the learned potential PET-MAD, with D3's dispersion, relaxed 96 placings of 6 pairs of endings, and has a work of separation of 5.46 J/m² for this one", "Ti₃O ends, before relaxing and in one cell of its face, in Ti₃, Ti₃ at 2.2 Å", "Ti₂GaN ends, before relaxing and in one cell of its face, in Ti, N at 1.2 Å, Ti at 2.3 Å"], "other_endings": ["in the same DFT with Ti₃O ending in O, Ti₃ at 1.3 Å (the cut goes through a plane of O₂, and leaves it partly filled, with O), which ranks 0.01 J/m² behind: contact potential +0.74 eV and work of separation 4.62 J/m², with a bare work function of 4.10 eV for Ti₃O and Ti–O nearest across (its joined cell's furthest atom, of O, moved 0.05 Å)", "in the same DFT with Ti₃O ending in O₂, Ti₃ at 1.3 Å, which ranks 0.47 J/m² behind: contact potential +0.22 eV and work of separation 4.29 J/m², with a bare work function of 4.63 eV for Ti₃O and Ti–O nearest across (its joined cell's furthest atom, of O, moved 0.03 Å)", "another pair of endings ties with the first, in this ranking or in the potential's alone, so its values could have come first"], "bonding": "shortest distance across 2.95 Å (Ti–Ti, the film's atom first); contacts within 1.17 times their covalent radii and 0.7 Å of both atoms' shortest: Ti–Ti 39.5 per nm² at 2.95–2.96 Å", "structure": {"cell_A": [[5.127, 0.0, 0.0], [-2.563, 4.44, 0.0], [0.0, 0.0, 40.32]], "symbols": "O O Ti Ti Ti Ti Ti Ti O O Ti Ti Ti Ti Ti Ti O O Ti Ti Ti Ti Ti Ti Ga Ti N Ti Ga Ti N Ti Ga Ti N Ti Ga Ti N Ti Ga Ti N Ti Ga Ti N Ti", "substrate_atoms": 24, "positions_from_the_learned_potential_A": [[2.56, 4.44, 7.07], [2.56, 1.48, 7.06], [3.34, 2.96, 8.01], [3.45, 0.07, 8.01], [0.89, 1.42, 8.01], [-0.83, 1.48, 10.28], [-0.87, 4.42, 10.27], [1.7, 2.98, 10.27], [2.56, 4.44, 11.5], [0.0, 2.96, 11.51], [0.83, 1.48, 12.76], [0.87, 4.41, 12.76], [-1.69, 2.98, 12.76], [1.74, 2.96, 14.98], [1.69, 0.03, 14.98], [4.26, 1.46, 14.98], [-0.0, 0.0, 16.23], [2.56, 1.49, 16.23], [3.39, 2.97, 17.47], [3.43, 0.03, 17.47], [0.87, 1.46, 17.47], [-0.86, 1.49, 19.72], [1.7, 0.01, 19.72], [1.7, 2.97, 19.71], [1.72, 0.02, 33.26], [0.86, 1.5, 31.09], [2.56, 1.5, 29.92], [1.71, 0.02, 28.75], [0.86, 1.5, 26.61], [1.71, 0.02, 24.47], [2.56, 1.5, 23.3], [0.85, 1.5, 22.14], [-0.85, 1.5, 33.26], [-1.71, 2.98, 31.09], [0.0, 2.98, 29.92], [-0.86, 1.5, 28.75], [-1.71, 2.98, 26.61], [-0.86, 1.5, 24.47], [-0.0, 2.98, 23.3], [-1.71, 2.98, 22.14], [1.72, 2.98, 33.26], [3.42, 0.02, 31.09], [0.0, 0.02, 29.92], [1.71, 2.98, 28.75], [3.42, 0.02, 26.61], [1.71, 2.98, 24.47], [0.0, 0.02, 23.3], [3.42, 0.02, 22.14]], "relaxed_positions_A": [[2.56, 4.44, 7.07], [2.56, 1.48, 7.06], [3.34, 2.96, 8.01], [3.45, 0.07, 8.01], [0.89, 1.42, 8.01], [-0.83, 1.48, 10.28], [-0.87, 4.42, 10.27], [1.7, 2.98, 10.27], [2.56, 4.44, 11.5], [0.0, 2.96, 11.51], [0.83, 1.48, 12.76], [0.87, 4.41, 12.76], [-1.69, 2.98, 12.76], [1.74, 2.96, 14.98], [1.7, 0.03, 14.98], [4.26, 1.46, 14.98], [0.0, 0.0, 16.23], [2.56, 1.48, 16.23], [3.39, 2.96, 17.48], [3.43, 0.02, 17.48], [0.87, 1.46, 17.47], [-0.85, 1.49, 19.72], [1.71, 0.01, 19.73], [1.7, 2.96, 19.72], [1.72, 0.01, 33.28], [0.86, 1.5, 31.11], [2.57, 1.5, 29.95], [1.71, 0.02, 28.78], [0.86, 1.5, 26.64], [1.71, 0.01, 24.48], [2.56, 1.49, 23.33], [0.85, 1.49, 22.14], [-0.84, 1.49, 33.28], [-1.7, 2.98, 31.11], [0.0, 2.98, 29.95], [-0.85, 1.5, 28.78], [-1.7, 2.98, 26.64], [-0.85, 1.49, 24.48], [0.0, 2.97, 23.33], [-1.71, 2.97, 22.14], [1.72, 2.97, 33.28], [3.42, 0.02, 31.11], [0.0, 0.02, 29.95], [1.71, 2.98, 28.78], [3.42, 0.02, 26.64], [1.71, 2.97, 24.48], [0.0, 0.01, 23.33], [3.42, 0.01, 22.14]], "largest_force_eV_per_A": 0.02}, "run_times": ["structure search with the learned potential PET-MAD and D3 (48 atoms): 141 s on 16 vCPUs (AMD EPYC).", "r²SCAN+rVV10 relaxation of a slab in our DFT code, 7 runs (24 to 48 atoms): 34 to 75 s each on 16 vCPUs (AMD EPYC, Intel Xeon).", "r²SCAN+rVV10 single point of a slab in our DFT code, 7 runs (24 to 48 atoms): 30 to 84 s each on 16 vCPUs (AMD EPYC)."]}